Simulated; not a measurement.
{"formula": "BaLa3Cr3TiO12", "space_group": "Pmmm", "property": "relaxed structure and formation energy", "method": {"name": "r²SCAN+U (U = 1 eV on Cr and 1.4 eV on Ti)", "program": "dft", "known_error": "On oxides and halides with a U in our tests, it missed measured formation enthalpies by 0.03 eV per atom and volumes by 1% on average. Its competing phases and elements may have used any of our builds. Put on one zero, their energies agreed within 0.13 meV per atom in nine of ten, but about one magnetic run in fifty ended in another state."}, "notes": ["A learned potential took the relaxation's first steps, and DFT finished it. No distortion of lower symmetry was looked for, except any that an order of spins or orbitals brings, so the crystal may be unstable against one.", "The hull is built from a list of measured and predicted phases of these elements, in the same method. Most of those were relaxed by a learned potential and then loosely by DFT, which in a few left the potential's cell as it was.", "The energies of the metals with a U, and of O₂, F₂ and Cl₂, each have a shift that is fitted to measured formation enthalpies.", "A label such as La1 counts that element's sites, in the structure's order.", "The formation energy is relative to bcc Ba, double hcp La, Cr's fitted energy, Ti's fitted energy and O₂'s fitted energy.", "Our list of phases has no other structure of this formula, so none was compared.", "The relaxed crystal is itself among the listed phases, one from the Materials Project.", "In our tests on oxides, the gap in r²SCAN with a U missed measured ones by 0.5 eV on average, and was about as often too wide as too narrow.", "r²SCAN+U can choose the wrong magnetic order, or give one to a crystal that really has none."], "structure": {"cell": {"a": 3.905, "b": 5.549, "c": 11.009}, "sites": [["Ba", "1a", 0, 0, 0], ["La", "1c", 0, 0, 0.5], ["La", "2r", 0, 0.5, 0.2565], ["Cr", "1h", 0.5, 0.5, 0.5], ["Cr", "2s", 0.5, 0, 0.2521], ["Ti", "1f", 0.5, 0.5, 0], ["O", "1e", 0, 0.5, 0], ["O", "1g", 0, 0.5, 0.5], ["O", "2q", 0, 0, 0.2608], ["O", "4v", 0.5, 0.2508, 0.376], ["O", "4v", 0.5, 0.2628, 0.1303]], "relaxed_in": "r²SCAN+U (U = 1 eV on Cr and 1.4 eV on Ti)", "before_relaxation": {"source": "a calculated one from the Materials Project", "space_group": "Pmmm", "cell": {"a": 3.949, "b": 5.618, "c": 11.121}, "sites": [["Ba", "1a", 0, 0, 0], ["La", "1c", 0, 0, 0.5], ["La", "2r", 0, 0.5, 0.2565], ["Cr", "1h", 0.5, 0.5, 0.5], ["Cr", "2s", 0.5, 0, 0.2517], ["Ti", "1f", 0.5, 0.5, 0], ["O", "1e", 0, 0.5, 0], ["O", "1g", 0, 0.5, 0.5], ["O", "2q", 0, 0, 0.2614], ["O", "4v", 0.5, 0.2512, 0.3757], ["O", "4v", 0.5, 0.2643, 0.13]]}}, "values": {"formation_energy_eV_per_atom": -3.226, "energy_above_hull_meV_per_atom": 26, "band_gap_eV": 2.2, "density_g_per_cm3": 6.61, "volume_Å3_per_atom": 11.93, "magnetic_order": "antiferromagnetic", "kind_of_order_is_decided_in_this_method": true, "net_moment_μB_per_formula_unit": 0.0, "dimensions_of_bonding": 3, "is_polar": false, "nearest_neighbours_Å": {"Cr–O": 1.94, "Ti–O": 1.95, "La–O": 2.63, "Ba–O": 2.77}, "neighbours": {"Ba": "12 O (2 at 2.77, 8 at 2.83 and 2 at 2.87 Å) [BaO₁₂ cuboctahedron]", "La1 and La2": "12 O at 2.63 to 2.82 Å [LaO₁₂ cuboctahedron]", "Cr1 and Cr2": "6 O at 1.94 to 1.98 Å [CrO₆ octahedron, angles 87 to 95°]", "Ti": "6 O at 1.95 Å [TiO₆ octahedron, angles 85 to 95°]", "O1": "2 Ti at 1.95 Å (180° apart), 2 Ba at 2.77 Å and 2 La at 2.82 Å", "O2 and O4": "2 Cr at 1.94 to 1.95 Å (180° apart) and 4 La at 2.68 to 2.77 Å", "O3": "2 Cr at 1.95 Å (174° apart), 3 La (1 at 2.63 and 2 at 2.77 Å) and 1 Ba at 2.87 Å", "O5": "1 Ti at 1.95 Å, 1 Cr at 1.98 Å (Ti–O–Cr 175°), 2 La at 2.73 Å and 2 Ba at 2.83 Å"}, "shortest_distances_of_other_pairs_Å": {"La–Cr": 3.32, "Ba–Ti": 3.39, "Ba–Cr": 3.39, "La–Ti": 3.43, "La–La": 3.86, "Cr–Cr": 3.89, "Ba–Ba": 3.91, "Ti–Ti": 3.91, "Cr–Ti": 3.92, "Ba–La": 3.96}, "lowest_mixture_of_other_formulas": [{"formula": "LaCrO3", "space_group": "Pnma", "share_of_atoms": 0.75, "formation_energy_eV_per_atom": -3.199, "structure_is_from": "the Materials Project"}, {"formula": "BaTiO3", "space_group": "R3m", "share_of_atoms": 0.25, "formation_energy_eV_per_atom": -3.412, "structure_is_from": "the Materials Project"}], "energy_above_that_mixture_meV_per_atom": 26}, "notes_on_the_results": {"notes": ["Through its 12 O, Ba shares faces with 2 Ba, 4 La, 4 Cr and 4 Ti, and corners with 2 Ba and 10 La. Through its 12 O, La1 shares faces with 6 La and 8 Cr, and corners with 2 Ba and 10 La. Through its 12 O, La2 shares faces with 2 Ba, 4 La, 6 Cr and 2 Ti, and corners with 4 Ba and 8 La. Through its 6 O, Cr1 shares faces with 8 La, and corners with 6 Cr (Cr–O–Cr 180°). Through its 6 O, Cr2 shares faces with 2 Ba and 6 La, and corners with 4 Cr (Cr–O–Cr 174 to 180°) and 2 Ti. Through its 6 O, Ti shares faces with 4 Ba and 4 La, and corners with 4 Cr and 2 Ti (Ti–O–Ti 180°).", "Occupations of the d shells' natural orbitals, out of 1 for each spin, with U = 1 eV on Cr and 1.4 eV on Ti: Cr1, majority 0.98 × 2, 0.97, 0.30 × 2 and minority 0.24 × 2, 0.12 × 3; Cr2, majority 0.98 × 2, 0.97, 0.30 × 2 and minority 0.24 × 2, 0.12, 0.11 × 2; Ti, 0.29 × 2, 0.19, 0.18 × 2 in both spins.", "Whether the band gap is direct is left open, since the calculated cell, of 40 atoms, is nearly 8 copies of a smaller one, whose bands it folds together."]}, "run_times": {"relaxation_and_ground_state": ["r²SCAN+U single point, 14 runs: from 18 s (20 atoms, 32 k-points, spin-polarised, light settings) to 64 s (40 atoms, 16 k-points, spin-polarised, light settings) on 4 vCPUs (AMD EPYC), summing to 7.7 min.", "r²SCAN+U single point, 10 runs (spin-polarised): from 14 s (40 atoms, 25 k-points, light settings) to 37 s (40 atoms, 105 k-points) on 16 vCPUs, summing to 3.4 min.", "r²SCAN+U relaxation, 2 runs (spin-polarised, 6 steps): 15 s (20 atoms, 32 k-points) and 32 s (40 atoms, 18 k-points) on 16 vCPUs (AMD EPYC).", "r²SCAN+U single point with band energies, 2 runs (40 atoms, 105 k-points, spin-polarised): 51 s (bands at 17 k-points) and 73 s (bands at 48 k-points) on 16 vCPUs (AMD EPYC).", "Together these used 2.2 vCPU-hours."]}}